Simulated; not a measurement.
{"formula": "TiPd5Au6", "space_group": "Cmmm", "property": "orbital make-up of the electronic states", "method": {"name": "r²SCAN, with Löwdin's projections of the states", "program": "our DFT code", "known_error": "In our tests on 61 crystals, our DFT code and VASP agreed within 0.05 eV on a centre and 1 point on a share nine times in ten, but another choice of orbitals often changes a share by 10 to 60% of itself, and typically moves a centre by 0.1 eV, or by 0.3 for an early metal's d and 0.7 for a metal's p."}, "notes": ["Our DFT code projects the states on free atoms' orbitals, made orthogonal by Löwdin's method, and our own script averages over energy, so counts and shares are approximate.", "A shell's centre is the mean energy of the middle 80% of its filled states, over all its element's atoms, and its marks are the means around their 10% and 90% points. Its count includes its share of the bonds, so a formally empty shell has one too.", "Energies are from the Fermi level, and states are counted down to −12 eV, or −17 for Ti 3d. A shell may have gaps between its marks, so its centre is a mean and needn't be a level. Weight in a distant band can pull a mark far out, and the centre too.", "Densities of states are of both spins, and are converged to about 5%, except beside narrow peaks and in dips. Those at the Fermi level are averaged over about 0.1 eV, so beside a steep edge they take in its tail.", "The rest of the states lies in shells that aren't named, such as most elements' outer s, or in no orbital, as between the atoms. Most metals' empty p shells aren't projected on, so their neighbours' counts and shares take in part of that weight.", "These states are calculated without spin–orbit coupling, which would split Au 5d."], "values": {"filled_shells": {"Ti 3d": {"electrons_per_atom": 2.7, "centre_eV": -2.74, "lower_mark_eV": -6.0, "upper_mark_eV": -0.2}, "Pd 4d": {"electrons_per_atom": 9.4, "centre_eV": -2.46, "lower_mark_eV": -5.2, "upper_mark_eV": -0.9}, "Au 5d": {"electrons_per_atom": 9.7, "centre_eV": -4.6, "lower_mark_eV": -6.2, "upper_mark_eV": -2.1}}, "states_at_the_fermi_level_per_eV_per_atom": 0.45, "mean_states_per_eV_per_atom_in_ranges_from_the_fermi_level": {"−1.5 to 0 eV": 1.02, "−0.3 to 0 eV": 0.52, "0 to 0.3 eV": 0.55, "0 to 1.5 eV": 0.62}, "shares_at_the_fermi_level_percent": {"Pd 4d": 39, "Ti 3d": 22, "Au 5d": 13, "the rest": 26}, "states_at_the_fermi_level_per_eV_per_atom_of_its_element": {"Ti 3d": 1.18, "Pd 4d": 0.41, "Au 5d": 0.12}}, "structure": {"cell": {"a": 3.957, "b": 12.115, "c": 8.072}, "sites": [["Ti", "2a", 0, 0, 0], ["Pd", "2d", 0, 0, 0.5], ["Pd", "4i", 0, 0.3434, 0], ["Pd", "4j", 0, 0.3337, 0.5], ["Au", "4l", 0, 0.5, 0.2504], ["Au", "8n", 0, 0.1667, 0.2484]], "relaxed_in": "r²SCAN", "starting_structure": "a calculated one from the Alexandria database"}, "ground_state": {"method": "r²SCAN", "program": "our DFT code", "energy_above_hull_meV_per_atom": 48, "magnetic_order": "none"}, "notes_on_the_results": {"notes": ["Within 1.5 eV of the Fermi level the density of states, per eV and atom and averaged over about 0.1 eV, is highest (1.64) at −0.95 eV. Within 1.5 eV of the Fermi level it is lowest (0.31) at the upper end of that range."]}, "run_times": {"this_property": ["Our DFT code, r²SCAN single point with density of states (12 atoms, 500 k-points, 2,592-point k-mesh for the density of states): 82 s on 16 vCPUs (Intel Xeon)."]}}